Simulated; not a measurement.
{"formula": "Zn2Sn2Sb3P", "space_group": "C2", "property": "surface energy and band edges", "of": {"face": "(0 0 1)", "terminations": ["half a plane of Sb, with Zn at 0.88 Å beneath it as cut", "half a plane of Sb, with Zn at 0.88 Å beneath it as cut"]}, "method": {"name": "r²SCAN+rVV10 on a slab, with HSE06 for the band edges that are marked so", "program": "dft", "known_error": "In our tests on ten faces, ionisation energies were on average 0.4 eV off in HSE06 and 0.8 in r²SCAN, and up to 1.1 and 1.7 too low (MgO), and seven faces' affinities 0.3 and 0.4 eV off on average, and up to 0.9 and 1.2; the surface energy is untested."}, "notes": ["The cut leaves half of one plane on each side, and a face that ends in a whole plane can have very different values.", "The cut breaks 7.2 Zn–Sb (2.63 to 2.66 Å) and 2.4 Sn–Sb (2.83 Å) bonds per nm², for the two new faces together.", "The slab's two sides end in the same planes, but their atoms may lie differently, so its energy and stress are their means, and any pair of numbers has one for each.", "The slab is bare and stoichiometric. A learned potential (PET-OMat) chose its cut and starting positions, from which r²SCAN+rVV10 relaxed it, with its middle held. A reconstruction may have been missed.", "The remaining notes are on the crystal's structure and ground state.", "The ground state's two gaps alone don't show whether spin–orbit coupling has inverted the bands.", "With spin–orbit coupling a gap in r²SCAN+rVV10 is usually too narrow, unless the bands are inverted, so it needn't be nearer the real one than the gap without."], "caution": "Some of these results are doubtful; see the notes after them.", "values": {"mean_surface_energy_J_per_m2": 0.66, "ionisation_energy_eV": [4.33, 4.52], "electron_affinity_eV": [4.01, 4.21], "ionisation_energy_hse06_eV": [4.43, 4.63], "electron_affinity_hse06_eV": [3.79, 3.99], "mean_tensile_surface_stress_averaged_over_directions_N_per_m": 1.2, "outer_atoms_move_out_from_slab_middle_A": [{"Sb": 0.04}, {"Sb": -0.16}]}, "structure": {"cell": {"a": 13.663, "b": 6.126, "c": 6.108, "beta": 116.38}, "sites": [["Zn", "4c", 0.1148, 0, 0.8399], ["Sn", "4c", 0.1212, 0.4611, 0.3856], ["Sb", "2a", 0, 0.7525, 0], ["Sb", "4c", 0.2494, 0.7282, 0.7824], ["P", "2b", 0, 0.2131, 0.5]], "relaxed_in": "r²SCAN+rVV10", "starting_structure": "a calculated one from the Open Quantum Materials Database", "slab": {"atoms": 64, "thickness_A": 21.9, "surface_cell": {"a": 7.49, "b": 11.45, "gamma": 102.5}}}, "ground_state": {"method": "r²SCAN+rVV10", "program": "dft", "energy_above_hull_meV_per_atom": 21, "magnetic_order": "none"}, "notes_on_the_results": {"notes": ["Relaxing forms new Sb–Sb bonds of 2.87 Å.", "It moves Zn atoms by up to 1.6 Å, so the values are of a face that has rearranged, and may no longer end as it was cut.", "The values leave out spin–orbit coupling, which takes the crystal's gap from 0.31 to 0.18 eV, and can move both band edges. If it inverts the bands, the real face may have states that cross the gap.", "Another cut of this face gives 0.7 J/m², as the mean of its two sides.", "Another cut of this face gives 0.66 J/m².", "The remaining notes are on the crystal's structure and ground state.", "In r²SCAN+rVV10, a gap as narrow as this crystal's is often half the real one, or less."]}, "run_times": {"this_property": ["The learned potential PET-OMat, first guess at the structure, which DFT may not use (8 atoms): 12 s on 4 vCPUs (Intel Xeon).", "The learned potential PET-OMat, screening and relaxations of candidate slabs, 4 runs (at most 128 atoms): from 47 s (1 face) to 3.1 min (15 faces) on 16 vCPUs, summing to 5.6 min.", "r²SCAN+rVV10 single point, 31 runs: from 19 s (16 atoms, 105 k-points) to 6.6 min (64 atoms, 40 k-points, cell with vacuum) on 16 vCPUs (AMD EPYC), summing to 53 min.", "r²SCAN+rVV10 single point, 2 runs (8 atoms, 140 k-points): 41 to 42 s each on 4 vCPUs (AMD EPYC).", "r²SCAN+rVV10 relaxation in a fixed cell, 12 runs (cell with vacuum): from 42 s (24 atoms, 12 k-points, 6 steps) to 4.8 min (64 atoms, 18 k-points, 7 steps) on 16 vCPUs (AMD EPYC), summing to 26 min.", "HSE06 single point with band energies (8 atoms, 75 k-points, bands at 2 k-points): 33 s on 16 vCPUs (AMD EPYC).", "r²SCAN+rVV10 single point with band energies (8 atoms, 75 k-points, bands at 1 k-point): 17 s on 4 vCPUs (AMD EPYC).", "r²SCAN+rVV10 single point with band energies, 3 runs (64 atoms, cell with vacuum): from 2.5 min (15 k-points, bands at 14 k-points) to 3.5 min (12 k-points, bands at 17 k-points) on 16 vCPUs (AMD EPYC), summing to 9.2 min.", "HSE06 single point, 2 runs (cell with vacuum): 15 min (24 atoms, 12 k-points) and 74 min (48 atoms, 6 k-points) on 16 vCPUs (AMD EPYC).", "HSE06 single point, 3 runs (48 atoms, cell with vacuum): from 39 min (6 k-points) to 62 min (8 k-points) on 32 vCPUs (AMD EPYC), summing to 2.6 h.", "Together these used 131 vCPU-hours.", "These runs were for 6 cuts of its faces together."]}}